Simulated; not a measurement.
{"fragment": "CH2NH", "formula": "CH3N", "face": "TaSi₂(10-12)", "about": "Part of a network of reactions for the thermal atomic layer deposition of TaSi2 on itself. The slab was cut from the crystal at rev-vdW-DF2's lattice (a = 4.800, c = 6.586 Å), and is 7.6 Å thick, with its lowest 52% of atoms held and Si outermost. In rev-vdW-DF2 it had the lowest surface energy of 24 endings of 6 low-index faces that aren't polar, each in its smallest cell, at chemical potentials midway between those of the film's equilibria with its two neighbouring solids. In rev-vdW-DF2's tests of this slab with Cl, CO and an adatom, a finer k-mesh than the energies' moved an energy of adsorption by up to 0.009 eV (0.6%), a wider cell (where the site was the same) by 0.01 eV (0.7%), and more held layers by 0.06 eV (3.8%), where the percentages are of those energies' mean size.", "method": "Plane-wave PAW DFT. rev-vdW-DF2 made the structures and vibrations, from starts that learned potentials proposed, and r²SCAN+rVV10, optB88-vdW and RPBE are single points on those structures. optB88-vdW is close kin to rev-vdW-DF2, so their agreement shows little, and RPBE has no dispersion, so it binds large fragments too weakly. A star marks what is adsorbed. Each fragment is alone in its cell on a clean face, where a film that grows is crowded and rough. Energies are electronic, with no zero-point energy unless they say so. The slab is Ta27Si60, with its lowest 45 atoms held, in a cell of 1.53 nm² by 22.5 Å, with a dipole correction. Its k-mesh is 2×2 shifted for structures and 3×3 shifted for energies, which are extrapolated from a Gaussian smearing of 0.2 eV. Each energy had a search for lower electronic states. rev-vdW-DF2's also tested for a magnet, and the other methods have spin only where it found one. Free molecules and solids were relaxed in rev-vdW-DF2 too, in cells and meshes of their own, and each method has one cutoff for them and the slab. Atoms count as bonded within 1.22 times the sum of their covalent radii plus 0.1 Å, and hollows of different stacking aren't told apart. Wavenumbers are with the slab held still, so by the reduced mass the stretch of a bond to one of its atoms is too low, by up to about half where that atom is much the lighter.", "search": "The learned potential PET-MAD relaxed 40 starts, which were made by docking it at random sites. It then tried 16 changes to the lowest. Another learned potential relaxed 96 more starts. DFT relaxed 5 of the proposed structures.", "known_errors": ["Against 9 binding energies of H, O and small molecules on Ru, Rh and Ir, derived from measurements, the mean absolute error was 0.33 eV (29% of the mean size) in rev-vdW-DF2, 0.49 (43%) in r²SCAN+rVV10, 0.33 (29%) in optB88-vdW and 0.29 (25%) in RPBE. In rev-vdW-DF2, all of them were too strong. RPBE's error is mostly that of NH₃ and two alkanes, which it binds too weakly or not at all. In rev-vdW-DF2, 7 differences between them of over 0.2 eV (0.61 on average) were 25% off, and 100% had the right sign. So rev-vdW-DF2 missed our pass mark (0.2 eV and 25%, with differences under 50% off and 85% right in sign). Trends between faces are barely tested. No measured case had a halogen, a precursor or a large ligand, or was on Mo or a compound.", "A random 75 early fragments were searched again, about three times as hard and from another seed. In rev-vdW-DF2 that found a state over 0.1 eV lower (3% of a mean formation energy) in 6 of them, by at most 0.8 eV. The larger ones among them had had about 50 to 65 starts on PET-MAD, where later ones have 112."], "adsorption_energy_eV": {"reaction": "CH2NH(g) → CH2NH*", "rev-vdW-DF2": -2.04, "r²SCAN+rVV10": -2.23, "optB88-vdW": -2.07, "RPBE": -1.19, "range": "1.04 eV, 55% of their mean size (0.19 eV without RPBE)", "signs": "agree"}, "formation_energy_eV": {"reaction": "CH4(g) + NH3(g) → CH2NH* + 2 H2(g)", "rev-vdW-DF2": 0.36, "r²SCAN+rVV10": 0.45, "optB88-vdW": 0.28, "RPBE": 1.27, "range": "0.99 eV, 168% of their mean size (0.17 eV without RPBE)", "signs": "agree"}, "desorption": {"about": "Whole, by detailed balance with an ideal gas, assuming that every collision sticks with no barrier, on 15 sites a nm². It may react sooner. The adsorbate's atoms vibrate harmonically on a rigid slab, with imaginary modes and those under 50 cm⁻¹ raised to that, which understates the entropy of what is loosely bound.", "°C": [200, 300, 400], "rev-vdW-DF2_zero_point_change_on_adsorbing_eV": 0.09, "free_energy_of_adsorption_at_10_Pa_eV": {"rev-vdW-DF2": [-0.67, -0.39, -0.12], "r²SCAN+rVV10": [-0.86, -0.58, -0.31], "optB88-vdW": [-0.69, -0.41, -0.14], "RPBE": [0.18, 0.46, 0.73]}, "log10_rate_constant_per_s": {"rev-vdW-DF2": [-2.9, 0.7, 3.2], "r²SCAN+rVV10": [-5.0, -1.0, 1.8], "optB88-vdW": [-3.2, 0.5, 3.0], "RPBE": [6.1, 8.2, 9.6], "range": [11.1, 9.2, 7.8], "range_without_RPBE": [2.1, 1.7, 1.4]}}, "in_rev-vdW-DF2": {"bonded": "C to 1 Si; N to 2 Ta", "bonds_to_the_slab_Å": {"C1–Si(s)": [1.92], "N4–Ta(s)": [2.22, 2.25]}, "own_bonds_Å": {"C1–H2": 1.1, "C1–H3": 1.1, "C1–N4": 1.49, "N4–H5": 1.02}, "bader_charge_e": -1.15, "bader_charges_e": {"C1": -0.33, "H2": 0.02, "H3": 0.02, "N4": -1.21, "H5": 0.35}, "work_function_eV": {"clean": 4.94, "with_it": 4.66}, "d_band_centre_of_the_bonded_atoms_when_clean_eV": 0.59, "largest_move_of_a_slab_atom_Å": 1.27, "wavenumbers_cm-1": "177 274 366 386 546 712 726 960 1115 1153 1280 1402 2901 2952 3353", "poses_and_their_eV_above_it_on_the_structures_mesh": [["C to 1 Si; N to 2 Ta", 0.0], ["C to 1 Si; N to 1 Si and 1 Ta", 0.02], ["C to 1 Si; N to 1 Si and 1 Ta", 0.12], ["C to 1 Si; N to 1 Si and 1 Ta", 0.2], ["C to 1 Si and 1 Ta; N to 2 Ta", 0.37]], "structure_Å": "C1 0.00 0.00 1.08; H2 0.72 -0.68 1.56; H3 -0.56 0.54 1.86; N4 0.65 0.98 0.17; H5 0.93 1.79 0.72; Si(s) -1.21 -0.94 -0.07; Ta(s) -0.62 1.68 -1.55; Ta(s) 2.36 0.55 -1.18"}, "notes_on_the_results": {"doubts": ["It moves an atom of the slab by 1.27 Å, so it doesn't simply lie on the face as that was cut."]}, "run_times": ["a search for a fragment's poses with the learned potential PET-MAD (92 atoms): 140 s on 16 vCPUs (AMD EPYC).", "relaxations with a learned potential, and not DFT (92 atoms): 15 s on one shared H100.", "rev-vdW-DF2 relaxation of a slab, 6 runs (87 to 92 atoms): 36 to 210 s each on 16 vCPUs (AMD EPYC).", "rev-vdW-DF2 single point on a slab, with a search for lower electronic states, 4 runs (87 to 92 atoms): 24 to 1,444 s each on 16 vCPUs (AMD EPYC, Intel Xeon).", "r²SCAN+rVV10 single point on a slab, with a search for lower electronic states, 2 runs (87 to 92 atoms): 109 to 429 s each on 16 vCPUs (AMD EPYC, Intel Xeon).", "optB88-vdW single point on a slab, with a search for lower electronic states, 2 runs (87 to 92 atoms): 45 to 64 s each on 16 vCPUs (AMD EPYC).", "RPBE single point on a slab, with a search for lower electronic states, 2 runs (87 to 92 atoms): 39 to 93 s each on 16 vCPUs (AMD EPYC).", "rev-vdW-DF2 force constants of an adsorbate by finite differences in the DFT code (92 atoms): 446 s on 16 vCPUs (AMD EPYC)."]}